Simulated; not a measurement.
{"formula": "Nb6Co7", "space_group": "R-3m", "property": "a calculation that gave no result", "of": {"calculation": "the Boltzmann equation for a magnet"}, "method": {"name": "An attempt at harmonic phonons and their coupling to each spin's electrons by linear response in PBEsol, without spin–orbit coupling, and then at the Boltzmann equation", "program": "dft"}, "notes": ["The remaining notes are on the crystal's structure and ground state.", "r²SCAN puts the magnetic metals Cr, Fe and Co too low in energy beside many of their compounds, so one that has been made can seem unstable, most of all where that element is among its competing phases.", "r²SCAN can give a metal moments that are too large, or that the real one lacks, and can choose the wrong order."], "caution": "The crystal's structure or ground state is in some doubt; see the notes after the results.", "structure": {"cell": {"a": 4.857, "c": 26.464}, "sites": [["Nb", "6c", 0, 0, 0.1685], ["Nb", "6c", 0, 0, 0.3478], ["Nb", "6c", 0, 0, 0.451], ["Co", "3a", 0, 0, 0], ["Co", "18h", 0.1681, 0.8319, 0.925]], "relaxed_in": "r²SCAN", "starting_structure": "a calculated one from the Materials Project"}, "ground_state": {"method": "r²SCAN", "program": "dft", "energy_above_hull_meV_per_atom": 37, "magnetic_order": "antiferromagnetic", "kind_of_order_is_decided_in_this_method": false}, "notes_on_the_results": {"notes": ["It was stopped before it finished.", "The remaining notes are on the crystal's structure and ground state.", "The magnetic order is undecided, since the lowest states are too close to rank with confidence."]}, "run_times": {"this_calculation": ["PBEsol single point (26 atoms, 25 k-points, spin-polarised): 31 s on 4 vCPUs (Intel Xeon).", "PBEsol single point (26 atoms, 289 k-points, spin-polarised): 28 s on 16 vCPUs (Intel Xeon).", "PBEsol relaxation (26 atoms, 128 k-points, spin-polarised, 7 steps): 38 s on 16 vCPUs (AMD EPYC).", "PBEsol DFPT electron–phonon coupling with its ground state and Boltzmann resistivity, unfinished (26 atoms, 128 k-points, 16-point q-mesh, spin-polarised): 20 h on 60 vCPUs (Intel Xeon).", "Together these used 1200 vCPU-hours."]}}